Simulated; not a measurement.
{"film": "amorphous In–Ga oxide (In:Ga = 3:1)", "defect": "an oxygen vacancy", "method": "Plane-wave PAW DFT in VASP 6.6.1, with the potentials In_d, Ga_d_GW, Zn, O and H, at 450 eV, in a periodic amorphous cell of about 72 metal atoms, made self-consistent at the one k-point (¼, ¼, ¼). Each run begins with a rough one in PBEsol, which in a charged cell gives a BRMIX warning, as it starts from neutral atoms. Every run is a single point at a structure that r²SCAN relaxed in our DFT code, in a cell that a learned potential had quenched. A defect's structure is a minimum from a search about one site. It needn't be the lowest there, nor its charge the stable one. The cell has one defect for about 100 O, and a uniform background cancels any charge. Its O are matched to the perfect film's by the least movement, which also names any vacant site, and a distance from the defect is from the nearest of that site and its H. r²SCAN and LAK are meta-GGAs, and HSE06 is a screened hybrid. A quadrupole coupling, as NMR sees it, is C_Q = eQV_zz/h, where V_zz is the largest principal value in size of the electric field gradient at the nucleus, with the atoms at rest and no spin. η is that tensor's asymmetry, from 0 to 1, and near 1 the sign of C_Q means little. Q is 2.85783 for ²H, −25.58 for ¹⁷O, 772 for ¹¹⁵In, 107 for ⁷¹Ga and 122 for ⁶⁷Zn, in mb (Pyykkö, Mol. Phys. 116, 1328, 2018), the last good to 8%. The cores are frozen, so their polarisation is left out. The atoms described are any H, any hydroxyl's O, the nearest metal to any H on metal and, where electrons are trapped, the nearby metal or pair of metals whose spheres gain most s electrons in r²SCAN. Beside an H, those must also match the metals that hold the electrons in our DFT code. If that leaves no O or no metal, the most changed one is added, which is that within 4 Å whose 1s level the defect moves most, up or down. In, Ga and Zn count as bonded to O within 2.65, 2.35 and 2.5 Å, and to H within 2.45, 2.2 and 2.25, and H to O within 1.3.", "film's_making": "The film is modelled by 8 cubic, periodic and stoichiometric cells of 180 atoms, with no surface and no hydrogen of their own. A learned potential cooled each from a melt, at 10 K/ps from 1,900 to 700 K, at no pressure. r²SCAN relaxed the cells to zero pressure, though a cube keeps a shear stress of about 1 GPa, and aged them: it put a vacancy (neutral, and +2) or a proton at each O, or a hydride beside each metal atom, relaxed, undid that and relaxed again, and kept any form that was over 0.04 eV lower with no O–O or metal–metal bond. A wider search can still find lower ones. A sputtered or ALD film isn't made so, and its structure may differ.", "known_errors": "Against PySCF's r²SCAN with all electrons in 11 small molecules, the gradients at In, Ga and Zn were on average 10 to 12% too small with the usual potentials, and 2 to 4% with semicore ones, which free the next s and p shells. With either they were about 4% too small at O, and 3% too large at H. In four cells of amorphous InGaZnO₄, semicore potentials raised In's by 10%, Ga's by 9% and Zn's by 4%. No value here is corrected for that. In five defects' cells with the usual potentials, a cutoff of 600 eV or four k-points moved an element's in r²SCAN by under 1% on average. No larger cell was tried, and no second code has repeated a film.", "lab_check": "Against seven measured couplings of Zn, Ga and O in crystalline oxides and hydroxides, r²SCAN's median miss was 20%, which misses our bar of 15%, LAK's 20% and HSE06's 18%. r²SCAN's were 20 to 26% too small at three Ga, 43% at the one Zn, and up to 17% too large at three O. With semicore potentials, which we tried afterwards, its median miss was 18%. We found none at In or H, or in a film.", "series": "Quadrupole couplings: oxygen vacancies in amorphous In–Ga oxide (In:Ga = 3:1)", "cell": {"name": "cell 5, site 174", "atoms_with_no_defect": "In54 Ga18 O108", "side_Å": 13.21, "film's_density_g/cm³": 6.51}, "charge": "+2", "metals_about_the_vacant_site_in_the_perfect_film": "In2Ga2", "atoms_within_4_Å_of_the_defect_or_described_below,_by_their_numbers_in_this_cell,_xyz_in_Å": "the vacant site: 0.00 0.00 0.00; O 128: -0.20 1.56 1.02; Ga 61: -1.22 1.49 -0.57; Ga 65: 1.33 0.67 1.48; O 72: 2.44 0.22 0.10; O 94: 0.50 -0.73 2.42; In 5: 1.78 -1.26 -1.41; O 95: -2.40 0.10 -1.12; In 30: -0.72 -2.26 1.24; O 109: 0.71 -2.66 -0.23; O 129: -0.40 1.99 -2.10; O 118: 0.13 -1.32 -2.74; O 148: -2.29 -1.04 1.88; O 125: -1.92 -2.81 -0.59; In 45: -1.94 -1.71 -2.49; O 99: -2.35 2.73 0.23; O 91: 2.50 0.29 -2.66; In 23: -3.75 -0.71 0.37; In 28: -1.15 -0.19 3.77; O 96: 2.52 1.63 2.60", "nuclei": [{"nucleus": "¹⁷O of atom 96", "is": "the most changed O within 4 Å", "neighbours_(and_how_many_O_each_metal_has)": "Ga at 1.89 Å (4 O), Ga at 1.97 Å (4 O), In at 2.23 Å (6 O), In at 2.43 Å (5 O)", "from_the_defect_Å": 3.97, "in_the_perfect_film": "Ga at 1.91 Å (4 O), Ga at 2.07 Å (5 O), In at 2.23 Å (5 O), In at 2.24 Å (7 O)", "moved_from_there_Å": 0.2, "in_the_perfect_film_in_r²SCAN": {"C_Q_MHz": -3.17, "η": 0.67}, "C_Q_MHz": {"r²SCAN": -3.55, "LAK": -3.43, "HSE06": -3.59}, "η": {"r²SCAN": 0.91, "LAK": 0.86, "HSE06": 0.94}}, {"nucleus": "¹¹⁵In of atom 30", "is": "the most changed metal within 4 Å", "neighbours": "O at 2.09, 2.09, 2.18, 2.26, 2.28 and 2.32 Å; nearest metal Ga at 3.03 Å", "from_the_defect_Å": 2.67, "in_the_perfect_film": "O at 2.08, 2.08, 2.18, 2.22, 2.29 and 2.29 Å; nearest metal Ga at 3.11 Å", "moved_from_there_Å": 0.43, "in_the_perfect_film_in_r²SCAN": {"C_Q_MHz": 296, "η": 0.89}, "C_Q_MHz": {"r²SCAN": -248, "LAK": -246, "HSE06": -262}, "η": {"r²SCAN": 0.56, "LAK": 0.55, "HSE06": 0.56}}], "other_atoms_within_4_Å": {"columns": "the atom (and its neighbours), its distance from the defect in Å, C_Q in MHz in the perfect film in r²SCAN, the same here in r²SCAN, LAK and HSE06, and η here in r²SCAN", "rows": ["O 128 (InGa2, was In3Ga) 1.88 2.55 5.93 5.53 6.15 0.34", "Ga 61 (4 O) 2.01 13.9 16.5 16.5 -17.1 0.98", "Ga 65 (4 O, was 5 O) 2.10 -24.6 -14.8 -14.7 -15.3 0.45", "O 72 (In3Ga) 2.45 -2.55 2.89 2.70 3.03 0.73", "O 94 (In3Ga) 2.57 -1.52 -2.49 -2.37 -2.57 0.62", "In 5 (6 O, was 7 O) 2.59 190 206 204 216 0.47", "O 95 (In3Ga) 2.65 1.76 -2.51 -2.39 -2.57 0.88", "O 109 (In4) 2.76 0.72 1.94 1.86 1.98 0.42", "O 129 (In2Ga) 2.93 5.15 5.93 5.50 6.21 0.54", "O 118 (In3) 3.05 4.23 4.29 4.04 4.49 0.15", "O 148 (In3Ga) 3.14 1.20 -1.47 -1.29 -1.61 0.95", "O 125 (In4) 3.46 -1.84 -1.61 -1.54 -1.68 0.45", "In 45 (6 O) 3.59 151 -128 -127 -137 0.92", "O 99 (InGa2) 3.60 4.58 2.99 2.71 3.21 0.55", "O 91 (In3Ga) 3.66 -1.61 -1.56 -1.51 -1.59 0.81", "In 23 (5 O) 3.84 214 202 198 212 0.52", "In 28 (6 O) 3.95 178 213 210 224 0.79"]}, "run_times": ["r²SCAN ground state, with core levels and field gradients, in VASP, 2 runs (179 to 180 atoms): 562 to 565 s each on 16 vCPUs (AMD EPYC).", "LAK ground state, with core levels and field gradients, in VASP (179 atoms): 773 s on 16 vCPUs (Intel Xeon).", "HSE06 ground state, with core levels and field gradients, in VASP (179 atoms): 2,843 s on 16 vCPUs (Intel Xeon)."]}